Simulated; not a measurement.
{"formula": "Ga2AsP", "space_group": "I-42d", "property": "Raman spectrum", "method": {"name": "harmonic modes at Γ, from force constants, Born charges and Raman tensors by perturbation theory in r²SCAN, with Placzek's formula for a powder's areas at 532 nm and 300 K, off resonance", "program": "The DFT code, with our own scripts for the modes, their symmetries and their areas", "known_error": "In our tests on 40 insulators, half of 110 measured Raman lines were met within 1.4%, and nine in ten within 7%; the line of largest area was the one that is measured strongest in 8 of 10 crystals (whose spectra we took from memory), and no efficiency was set against a measured one."}, "notes": ["Strongest means of largest area. Widths aren't calculated, and a narrow line may stand taller.", "Only a few kinds of bond are examined in naming a mode's motion, so it may also stretch others.", "The remaining notes are on the crystal's structure and ground state.", "The gap in r²SCAN is typically 20 to 30% too narrow, by our tests."], "caution": "Some of these results are doubtful; see the notes after them.", "values": {"lines_allowed_by_symmetry": 13, "strongest_line_cm-1": 264, "strongest_line_percent_of_area": 25, "strongest_line_efficiency_1e-9_per_cm_per_sr": 610, "total_efficiency_1e-9_per_cm_per_sr": 2400, "lines": [{"frequency_cm-1": 92, "symmetry": "E", "area_percent_of_strongest": 1, "kinetic_energy_and_motion": "Ga 64%, As 31%"}, {"frequency_cm-1": 118, "symmetry": "E", "area_percent_of_strongest": 6, "kinetic_energy_and_motion": "Ga 81%"}, {"frequency_cm-1": 129, "symmetry": "B1", "area_percent_of_strongest": 3, "kinetic_energy_and_motion": "Ga 63%, As 31%"}, {"frequency_cm-1": 132, "symmetry": "B2", "area_percent_of_strongest": "<1", "kinetic_energy_and_motion": "Ga 71%, As 18%"}, {"frequency_cm-1": 209, "symmetry": "A1", "area_percent_of_strongest": 73, "kinetic_energy_and_motion": "Ga 100%"}, {"frequency_cm-1": 232, "symmetry": "E", "area_percent_of_strongest": 7, "kinetic_energy_and_motion": "As 70%, Ga 21%; stretches Ga–As"}, {"frequency_cm-1": 244, "symmetry": "B1", "area_percent_of_strongest": 3, "kinetic_energy_and_motion": "As 69%, Ga 29%; stretches Ga–As"}, {"frequency_cm-1": 260, "symmetry": "B2", "area_percent_of_strongest": 63, "kinetic_energy_and_motion": "As 52%, Ga 48%; stretches Ga–As"}, {"frequency_cm-1": 264, "symmetry": "E", "area_percent_of_strongest": 100, "kinetic_energy_and_motion": "As 59%, Ga 40%; stretches Ga–As"}, {"frequency_cm-1": 339, "symmetry": "E", "area_percent_of_strongest": 96, "kinetic_energy_and_motion": "P 81%, Ga 18%; stretches Ga–P"}, {"frequency_cm-1": 357, "symmetry": "B2", "area_percent_of_strongest": 19, "kinetic_energy_and_motion": "P 75%, Ga 25%; stretches Ga–P"}, {"frequency_cm-1": 357, "symmetry": "B1", "area_percent_of_strongest": 5, "kinetic_energy_and_motion": "P 92%; stretches Ga–P"}, {"frequency_cm-1": 369, "symmetry": "E", "area_percent_of_strongest": 21, "kinetic_energy_and_motion": "P 80%, Ga 19%; stretches Ga–P"}], "optical_modes_by_where_symmetry_allows_them": {"Raman": "A1 + 3B1", "Raman and infrared": "3B2 + 6E", "neither Raman nor infrared": "2A2"}, "mean_electronic_permittivity": 10.34}, "structure": {"cell": {"a": 5.558, "c": 11.104}, "sites": [["Ga", "8d", 0.2621, 0.25, 0.125], ["As", "4a", 0, 0, 0], ["P", "4b", 0, 0, 0.5]], "relaxed_in": "r²SCAN", "starting_structure": "a calculated one from the Alexandria database"}, "ground_state": {"method": "r²SCAN", "program": "dft", "energy_above_hull_meV_per_atom": 3, "magnetic_order": "none"}, "notes_on_the_results": {"notes": ["The line at 339 cm⁻¹ is 96% as strong as the strongest, so a small error could make them change places.", "With a least direct gap of only 1.65 eV in r²SCAN, the Raman strengths are rough, and in our test a gap of 1.2 eV gave ZnO the wrong strongest line. They grow fast as a gap narrows, so any error in the gap shows in them, and a laser of 2.33 eV that is near the real gap, or above it, gives other strengths, by resonance.", "Polar modes are given at their transverse frequencies, with only the Raman area that is scattered within about 15 cm⁻¹ of those. Their longitudinal and oblique waves scatter at other frequencies, up to 383 cm⁻¹, and are left out of the lines, the total and the shares.", "A separate calculation of its harmonic spectrum, by frozen waves, found no imaginary mode at its own wavevectors.", "The remaining notes are on the crystal's structure and ground state.", "An estimate puts this formula's other structure higher. It rests on a stored DFT result in the DFT code's r²SCAN+rVV10, shifted by a fit to the scale of the DFT code's r²SCAN. Only the shift depends on a structure that a learned potential relaxed."]}, "run_times": {"this_property": ["r²SCAN DFPT Γ-point phonons, permittivity and Born charges with their ground state (8 atoms, 5×5×5 k-mesh, 8×8×8 k-mesh for the density and further k-points of its own for the field's response): 42 s on 16 vCPUs (AMD EPYC).", "r²SCAN DFPT Raman tensors and χ⁽²⁾ with their ground state (8 atoms, 4×4×4 k-mesh, 11×11×11 k-mesh for the density and further k-points of its own for the field's response): 3.9 min on 16 vCPUs (AMD EPYC).", "Together these used 73 vCPU-minutes."]}}